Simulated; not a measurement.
{"formula": "LaInO3", "space_group": "Pnma", "property": "relaxed structure and ground state", "method": {"name": "r²SCAN", "program": "dft", "in_general": "The crystal is relaxed with density functional theory in a plane-wave PAW code, using r²SCAN, a meta-GGA functional, with spin. DFT starts from a learned potential's guess (PET-MAD or PET-OMat) where that lies near the starting structure, and from the starting structure too where the guess goes far. A few collinear magnetic orders are tried wherever a moment survives, and the relaxation keeps the starting symmetry unless such an order lowers it. All this is at 0 K, for perfectly ordered crystals, without zero-point energy, spin–orbit coupling, a Hubbard U or long-range dispersion forces."}, "values": {"volume_Å3_per_atom": 14.08, "density_g_per_cm3": 7.12, "formation_energy_eV_per_atom": -2.798, "cohesive_energy_eV_per_atom": 5.77, "band_gap_eV": 3.5, "least_direct_gap_eV": 3.5, "magnetic_order": "none"}, "structure": {"cell": {"a": 5.95, "b": 8.251, "c": 5.735}, "sites": [["La", "4c", 0.0533, 0.25, 0.4845], ["In", "4a", 0, 0, 0], ["O", "4c", 0.4552, 0.25, 0.6129], ["O", "8d", 0.1983, 0.5597, 0.696]], "relaxed_in": "r²SCAN", "starting_structure": "a measured one from the Crystallography Open Database", "before_relaxation": {"space_group": "Pnma", "cell": {"a": 5.94, "b": 8.216, "c": 5.723}, "sites": [["La", "4c", 0.0551, 0.25, 0.4831], ["In", "4a", 0, 0, 0], ["O", "4c", 0.471, 0.25, 0.615], ["O", "8d", 0.209, 0.5623, 0.692]]}}, "measured": ["Measured at 295 K: a = 5.940 Å, b = 8.216 Å and c = 5.723 Å (Park et al., Acta Crystallographica C, 2003; COD 2013696). The relaxed volume is 0.8% larger. In the measured cell, the relaxed fractional coordinates put every atom within 0.10 Å of its measured place."], "notes_on_the_results": {"notes": ["Relaxed LaInO₃: space group Pnma, 20 atoms in the primitive cell, 14.08 Å³ per atom, 7.12 g/cm³", "Neighbours: La has 8 O at 2.38 to 2.96 Å [1 more O at 3.48 Å]. In has 6 O (2 at 2.16, 2 at 2.17 and 2 at 2.18 Å) [InO₆ octahedron]. O1 has 2 In at 2.18 Å and 2 La at 2.38 and 2.50 Å. O2 has 2 In at 2.16 and 2.17 Å (145° apart) and 3 La (1 at 2.40, 1 at 2.72 and 1 at 2.96 Å). The shortest La–In distance is 3.37 Å.", "Formation energy: −2.798 eV per atom, from double hcp La (space group P6_3/mmc), tetragonal In (space group I4/mmm) and O₂ molecules.", "Magnetism: no moments survive from a start with parallel spins.", "Band gap (r²SCAN): 3.50 eV, direct, at Γ."]}, "run_times": {"this_calculation": ["r²SCAN single point (20 atoms, 36 k-points, spin-polarised): 3 s on one H100 GPU.", "r²SCAN single point (20 atoms, 150 k-points): 24 s on 4 vCPUs (Intel Xeon 6975P-C).", "r²SCAN relaxation (20 atoms, 36 k-points, 6 steps): 4 s on one H100 GPU.", "r²SCAN single point with band energies, 2 runs (20 atoms, 36 k-points): 9 s (bands at 4 k-points) and 50 s (bands at 72 k-points) on 4 vCPUs (Intel Xeon).", "Together these used 5.5 vCPU-minutes and 6 s of an H100."]}}